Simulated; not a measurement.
{"formula": "ScPdPtCu", "space_group": "F-43m", "property": "relaxed structure and formation energy", "method": {"name": "r²SCAN", "program": "our DFT code", "known_error": "On alloys and other crystals with few anions or none in our tests, it missed measured formation enthalpies by 0.05 eV per atom and volumes by 1.5% on average. Its competing phases and elements may have used any of our builds. Put on one zero, their energies agreed within 0.13 meV per atom in nine of ten, but about one magnetic run in fifty ended in another state."}, "notes": ["A learned potential took the relaxation's first steps, and DFT finished it. No distortion of lower symmetry was looked for, except any that an order of spins or orbitals brings, so the crystal may be unstable against one.", "The values with spin–orbit coupling rest on a further run, with no atom moved. All the others leave it out. In our tests on six compounds, our DFT code and VASP differed by 0.01 eV per atom on average in the coupling's effect on the formation energy.", "The hull is built from a list of measured and predicted phases of these elements, in the same method. Most of those were relaxed by a learned potential and then loosely by DFT, which in a few left the potential's cell as it was.", "In our tests the cohesive energies of 22 transition metals missed by 0.4 eV per atom on average, and a compound carries its elements' errors in proportion.", "The states at the Fermi level are averaged over about 0.1 eV.", "The formation energy is relative to hcp Sc (ferromagnetic in r²SCAN, unlike the real metal; the moments lower that metal by about 40 meV per Sc atom), fcc Pd (ferromagnetic in r²SCAN, unlike the real metal; the moments lower that metal by about 10 meV per Pd atom), fcc Pt and fcc Cu.", "Our list of phases has no other structure of this formula, so none was compared."], "values": {"formation_energy_eV_per_atom": -0.762, "energy_above_hull_meV_per_atom": 85, "cohesive_energy_eV_per_atom": 5.19, "band_gap_eV": 0.0, "states_at_fermi_level_per_eV_per_atom": 0.46, "unenhanced_sommerfeld_coefficient_mJ_per_K2_per_mol_of_atoms": 1.08, "density_g_per_cm3": 11.11, "volume_Å3_per_atom": 15.31, "magnetic_order": "none", "formation_energy_with_spin_orbit_eV_per_atom": -0.744, "band_gap_with_spin_orbit_eV": 0.0, "states_at_fermi_level_with_spin_orbit_per_eV_per_atom": 0.46, "dimensions_of_bonding": 3, "is_polar": false, "nearest_neighbours_Å": {"Pd–Cu": 2.71, "Sc–Pd": 2.71, "Sc–Pt": 2.71}, "neighbours": {"Sc": "4 Pd at 2.71 Å, 4 Pt at 2.71 Å and 6 Cu at 3.13 Å", "Pd": "4 Sc at 2.71 Å, 4 Cu at 2.71 Å and 6 Pt at 3.13 Å", "Pt": "4 Sc at 2.71 Å, 4 Cu at 2.71 Å and 6 Pd at 3.13 Å", "Cu": "4 Pd at 2.71 Å, 4 Pt at 2.71 Å and 6 Sc at 3.13 Å"}, "lowest_mixture_of_other_formulas": [{"formula": "Sc2Pd5Cu", "space_group": "Pbam", "share_of_atoms": 0.4, "formation_energy_eV_per_atom": -0.832, "structure_is_by_analogy": true}, {"formula": "ScPt2Cu", "space_group": "P4/mmm", "share_of_atoms": 0.4, "formation_energy_eV_per_atom": -0.954, "structure_is_from": "OQMD"}, {"formula": "ScPt", "space_group": "Cmcm", "share_of_atoms": 0.1, "formation_energy_eV_per_atom": -1.32, "structure_is_from": "OQMD"}, {"formula": "Cu", "share_of_atoms": 0.1}], "energy_above_that_mixture_meV_per_atom": 85}, "structure": {"cell": {"a": 6.257}, "sites": [["Sc", "4a", 0, 0, 0], ["Pd", "4c", 0.25, 0.25, 0.25], ["Pt", "4d", 0.75, 0.75, 0.75], ["Cu", "4b", 0.5, 0.5, 0.5]], "relaxed_in": "r²SCAN", "before_relaxation": {"source": "a calculated one from the Alexandria database", "space_group": "F-43m", "cell": {"a": 6.316}, "sites": [["Sc", "4a", 0, 0, 0], ["Pd", "4c", 0.25, 0.25, 0.25], ["Pt", "4d", 0.75, 0.75, 0.75], ["Cu", "4b", 0.5, 0.5, 0.5]]}}, "notes_on_the_results": {"notes": ["The ScPt in the mixture lies 15 meV per atom below a measured form, which is in space group Pm-3m (COD 1523662).", "No lower state came from starting with parallel or opposed spins."]}, "run_times": {"relaxation_and_ground_state": ["The learned potential PET-MAD, first guess at the structure, which DFT may not use (4 atoms): 12 s on 4 vCPUs (AMD EPYC).", "Our DFT code, r²SCAN single point, 7 runs: from 5 s (4 atoms, 8×8×8 k-mesh, light settings) to 26 s (8 atoms, 256 k-points, spin-polarised, light settings) on 4 vCPUs (Intel Xeon), summing to 98 s.", "Our DFT code, r²SCAN relaxation, 2 runs (4 atoms): 9 s (9×9×9 k-mesh, 4 steps) and 14 s (15×15×15 k-mesh, 2 steps) on 4 vCPUs (Intel Xeon).", "Our DFT code, r²SCAN single point with band energies (4 atoms, 9×9×9 k-mesh, bands at 132 k-points): 12 s on 4 vCPUs (Intel Xeon).", "Our DFT code, r²SCAN single point with density of states (4 atoms, 13×13×13 k-mesh): 14 s on 4 vCPUs (Intel Xeon).", "Our DFT code, r²SCAN+SOC single point with density of states (4 atoms, 13×13×13 k-mesh): 14 s on 16 vCPUs (Intel Xeon).", "Together these used 14 vCPU-minutes."]}}